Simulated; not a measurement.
{"series": "N in place of the Si on the dangling bonds in a stack of SiO₂ on Si(001)", "what_changes": "the site", "about": "These values are gathered from the members' own records, and the series may have further members that aren't given here. A pair of members is compared in the methods that have both. The methods disagree on it if two put it in opposite orders, each by more than any stated margin, and it's otherwise too close to tell if one is within that margin. Signs are counted likewise. A percentage is null where the mean size is within the margin. Agreement between methods doesn't show that they're right.", "quantities": [{"quantity": "the energy that passivation takes up, in eV, with atoms exchanged with their elements and the Fermi level at mid-gap in Si", "methods_and_checks": ["Plane-wave PAW DFT, with waves that fade out about a cutoff of 510 eV and end at 561, the one k-point (¼, ¼, ¼) and 0.01 eV of Gaussian smearing. The meta-GGA r²SCAN and the screened hybrid HSE06 each relaxed all the atoms, at a fixed lattice. The learned potential PET-MAD proposed the forms. Each defect is in its lowest held charge, and a group such as OH is whole unless a note says otherwise. A layer's band edges are calculated apart, in the same functional on a k-mesh, and lined up by the potential at its inner atoms. They are the bulk material's, and lack a thin layer's confinement, though a monolayer's are those of the lone sheet. A crystal's have r²SCAN's shift from spin–orbit coupling, which nothing else has, and a glass's lie in the tails of its bands. Against 10 measured activation energies of H₂'s reaction with dangling bonds and of the H's loss, with zero-point terms, HSE06 was 0.35 eV off on average (16% of their size). That missed our marks, but beat predicting no change between like cases. The others' mean misses were: HISS 0.36 eV (17%), r²SCAN 0.39 eV (18%). At the Si and Ge of a channel, its barriers counted from H₂ in the gas were on average 0.33 eV too low (21%), and its energies to free an H atom 0.48 eV too high (18%). Some of the measured barriers count from H₂ dissolved in the oxide, which could move that first error by 0.1 eV (6%) either way. Those are all in Si, SiGe, SiC or SiO₂, and no other material's, passivant's or step's energy was checked. r²SCAN's anharmonic X–H stretches were on average 2.6% from 12 measured ones, some of them on free surfaces. That failed our check, as it did no better between like cases than predicting no change. Against 10 measured levels of dangling bonds at Si and SiC under SiO₂, HSE06 was 0.58 eV off on average (28% of the gap). That failed our check, as it did no better between like cases than predicting no change. On Si its +1/0 levels were on average 0.31 eV too low (28%), and its 0/−1 levels 0.13 eV too high (12%). On SiC those of a C adatom over a second-layer C, which may not be the measured centre, were 2.01 eV too high (62%). Against 46 measured levels of main-group defects in bulk crystals, placed in the middle of such stacks' channels, HSE06 gave a value for 43, and was 0.13 eV off on average (7% of the gap). That missed our marks, but beat predicting no change between like cases. Against 24 measured levels of transition metals placed likewise, HSE06 was 0.18 eV off on average (13% of the gap). That passed our check. Against 9 measured levels in insulators, which are less surely assigned, HSE06 gave a value for 7, and was 0.54 eV off on average (8% of the insulator's calculated gap), mostly too low. That missed our marks, but beat predicting no change between like cases. Against 36 measured valence offsets at insulators, HSE06 was 0.73 eV off on average (36% of their size), mostly too low. That missed our marks, but beat predicting no change between like cases. HSE06's isotropic hyperfine couplings were a median of 22% from 9 measured ones. That missed our marks, but beat predicting no change between like cases. For SiO₂ on Si(001), the HSE06 barrier for holes from Si into amorphous SiO₂, as a mean over its interfaces, is 0.74 eV (17%) under the median of 4 laboratories' measurements. For SiO₂ on Si(001), the HSE06 barrier for electrons from the valence edge of Si into amorphous SiO₂, as a mean over its interfaces, is 0.49 eV (12%) under the median of 2 laboratories' measurements."], "members": [{"member": "a dangling bond on Si, backed by three Si (a model of the Pb1 centre), at H136, 0.7 Å into the Si from interface 2, Si(001) under SiO₂", "HSE06": -1.15, "HISS": -1.16, "r²SCAN": -1.22}, {"member": "a dangling bond on Si, backed by three Si, at H137, 0.8 Å into the Si from interface 2, Si(001) under SiO₂", "HSE06": -0.62, "HISS": -0.56, "r²SCAN": -0.7}], "agreement": {"margin": 0.05, "all methods": {"on_each_member's_sign": {"agree": 2, "disagree": 0}, "on_each_pair's_order": {"agree": 1, "disagree": 0}}, "HISS against HSE06": {"on_each_member's_sign": {"agree": 2, "disagree": 0}, "on_each_pair's_order": {"agree": 1, "disagree": 0}, "mean_difference": 0.025, "mean_absolute_difference_as_percent_of_the_mean_size": 4.0, "mean_absolute_difference_in_changes_between_members_as_percent_of_their_mean_size": 13.2}, "r²SCAN against HSE06": {"on_each_member's_sign": {"agree": 2, "disagree": 0}, "on_each_pair's_order": {"agree": 1, "disagree": 0}, "mean_difference": -0.075, "mean_absolute_difference_as_percent_of_the_mean_size": 8.5, "mean_absolute_difference_in_changes_between_members_as_percent_of_their_mean_size": 1.9}}}]}